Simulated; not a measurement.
{"formula": "AlZr4S8", "space_group": "F-43m", "property": "relaxed structure and formation energy", "method": {"name": "r²SCAN", "program": "dft", "known_error": "On compounds other than oxides and halides in our tests, it missed measured formation enthalpies by 0.06 eV per atom and volumes by 1.6% on average. Its competing phases and elements may have used any of our builds. Put on one zero, their energies agreed within 0.13 meV per atom in nine of ten, but about one magnetic run in fifty ended in another state."}, "notes": ["A learned potential took the relaxation's first steps, and DFT finished it. No distortion of lower symmetry was looked for, except any that an order of spins or orbitals brings, so the crystal may be unstable against one.", "The hull is built from a list of measured and predicted phases of these elements, in the same method. Most of those were relaxed by a learned potential and then loosely by DFT, which in a few left the potential's cell as it was.", "In our tests the cohesive energies of 22 transition metals missed by 0.4 eV per atom on average, and a compound carries its elements' errors in proportion.", "The states at the Fermi level are averaged over about 0.1 eV.", "A label such as S1 counts that element's sites, in the structure's order.", "The formation energy is relative to fcc Al, ω-Zr (lower in r²SCAN than its usual form) and orthorhombic S₈.", "Our list of phases has no other structure of this formula, so none was compared."], "caution": "Some of these results are doubtful; see the notes after them.", "structure": {"cell": {"a": 10.411}, "sites": [["Al", "4a", 0, 0, 0], ["Zr", "16e", 0.3844, 0.3844, 0.3844], ["S", "16e", 0.1267, 0.1267, 0.1267], ["S", "16e", 0.6261, 0.6261, 0.6261]], "relaxed_in": "r²SCAN", "before_relaxation": {"source": "a guess, made by putting other elements into a structure that a learned potential had relaxed, and scaling its cell", "space_group": "F-43m", "cell": {"a": 10.431}, "sites": [["Al", "4a", 0, 0, 0], ["Zr", "16e", 0.3882, 0.3882, 0.3882], ["S", "16e", 0.1317, 0.1317, 0.1317], ["S", "16e", 0.6253, 0.6253, 0.6253]]}}, "values": {"formation_energy_eV_per_atom": -1.691, "energy_above_hull_meV_per_atom": 42, "cohesive_energy_eV_per_atom": 5.54, "band_gap_eV": 0.0, "states_at_fermi_level_per_eV_per_atom": 0.33, "unenhanced_sommerfeld_coefficient_mJ_per_K2_per_mol_of_atoms": 0.77, "density_g_per_cm3": 3.82, "volume_Å3_per_atom": 21.7, "magnetic_order": "antiferromagnetic", "kind_of_order_is_decided_in_this_method": false, "net_moment_μB_per_formula_unit": 0.0, "dimensions_of_bonding": 3, "is_polar": false, "nearest_neighbours_Å": {"Al–S": 2.29, "Zr–S": 2.52}, "neighbours": {"Al": "4 S at 2.29 Å [AlS₄ tetrahedron]", "Zr": "6 S (3 at 2.52 and 3 at 2.69 Å) and 3 Zr at 3.41 Å [ZrS₆ octahedron, angles 85 to 95°]", "S1": "1 Al at 2.29 Å and 3 Zr at 2.69 Å", "S2": "3 Zr at 2.52 Å"}, "lowest_mixture_of_other_formulas": [{"formula": "Zr5S8", "space_group": "R-3m", "share_of_atoms": 0.75, "formation_energy_eV_per_atom": -1.854, "structure_is_by_analogy": true}, {"formula": "Al2S3", "space_group": "I4_1/amd", "share_of_atoms": 0.192, "formation_energy_eV_per_atom": -1.244, "structure_is_from": "the Materials Project"}, {"formula": "ZrS2", "space_group": "P-3m1", "share_of_atoms": 0.058, "formation_energy_eV_per_atom": -1.793, "structure_is_from": "the Materials Project"}], "energy_above_that_mixture_meV_per_atom": 42}, "notes_on_the_results": {"notes": ["Through its 4 S, Al shares corners with 12 Zr. Through its 6 S, Zr shares edges with 6 Zr, and corners with 3 Al.", "The magnetic order is undecided, since the lowest states are too close to rank with confidence. Only some starts reach its moments, and DFT often gives such a metal moments that the real one lacks, so this one's may not be real."]}, "run_times": {"relaxation_and_ground_state": ["The learned potential PET-MAD, first guess at the structure, which DFT may not use (13 atoms): 17 s on 4 vCPUs (AMD EPYC).", "r²SCAN single point, 10 runs (13 atoms): from 8 s (5×5×5 k-mesh, light settings) to 26 s (5×5×5 k-mesh, spin-polarised, light settings) on 4 vCPUs (AMD EPYC), summing to 2.5 min.", "r²SCAN single point, 4 runs (26 atoms, spin-polarised): from 11 s (64 k-points, light settings) to 28 s (216 k-points) on 16 vCPUs (AMD EPYC), summing to 67 s.", "r²SCAN relaxation (13 atoms, 5×5×5 k-mesh, 6 steps): 21 s on 4 vCPUs (AMD EPYC).", "r²SCAN relaxation (26 atoms, 64 k-points, spin-polarised, 4 steps): 24 s on 16 vCPUs (AMD EPYC).", "r²SCAN single point with band energies (26 atoms, 216 k-points, bands at 66 k-points, spin-polarised): 67 s on 16 vCPUs (AMD EPYC).", "Together these used 55 vCPU-minutes."]}}